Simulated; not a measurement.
{"material": "Zr₅Pb₃ on Ge(110)", "family": "metallic compounds on silicon and germanium", "design": {"semiconductor": "Ge", "face": "(110)", "contact": "Zr5Pb3"}, "name": "Zr₅Pb₃ on Ge(110)", "semiconductor": "Ge", "semiconductor_face": "(110)", "contact": "Zr5Pb3", "contact_structure": "relaxed from COD 1522609", "contact_space_group": "P6_3/mcm", "spin": "none, so any magnetic order is left out", "terminating_element": null, "segregated_element": null, "method": "Periodic cells of alternating semiconductor and contact, each with two interfaces and its own orientation of the contact, which takes the strain. The learned potential PET-MAD chose each cell's endings and arrangement. Our DFT code then relaxed all but the semiconductor's middle in r²SCAN (PAW, 480 eV). A barrier joins r²SCAN's Fermi level to the bulk's HSE06 band edges through the electrostatic potential in that middle, with spin–orbit coupling in the valence edge. It and the interface energy are means of the cell's two interfaces. The interface energy is against the bulk semiconductor and the strained contact, whose strain energy is the learned potential's, at the chemical potentials given, which are in the middle of any range that is left free, and against the pure element for any added atoms. That with no reservoir has each cell at the potentials that favour it least, of those that the two crystals allow. A relaxation has settled once its forces are under 0.12 eV/Å and the next step promises under 0.03 eV, or once they are under 0.35 eV/Å and two steps have gained under 0.03 eV.", "check_against_measurements": {"summary": "This method failed its comparison with measurements on such contacts. Against published barriers of 12 compound contacts on Si and Ge, half of them sputtered nitrides and most with one reading, it was 0.30 eV off (root mean square). The difference between two contacts was 0.36 eV off, which is worse than the 0.26 eV of predicting none, and had the right sign in only 7 of 18 pairs that differ by 0.2 eV or more. Three of the nitrides, including the worst miss, had an amorphous layer at the interface, which the calculation lacks, but it fails without them too. SiGe and interface energies are unchecked. So these values are this method's, and aren't known to be a real contact's.", "properties": {}}, "known_limit": "In the comparison with measurements, six of the seven contacts on Ge whose electron barriers were calculated under 0.35 eV measure 0.49 to 0.60 eV. So a low calculated electron barrier on Ge, or a high one for holes, is probably not a real contact's.", "notes": ["every interface is clean and at 0 K; the search lets the outer 3 to 4 Å of each crystal mix, which for a reactive metal can take up most or all of the contact, as that may be only 11 Å thick", "the search is short and can miss the lowest arrangement, and the barriers have no image lowering or band bending", "the k-mesh is shifted to leave out the zone's centre, so states at a band's very edge aren't sampled; a negative barrier means that the Fermi level lies in the band, and its size is rough", "VASP supplied the band edges' small steps from the k-mesh to the true extrema, and the spin–orbit shift"], "caution": "Some of these results are doubtful; see the notes after them.", "electron_barrier_eV": 0.64, "hole_barrier_eV": 0.01, "hse06_band_gap_eV": 0.65, "interface_energy_J_per_m2": -0.84, "interface_energy_with_no_reservoir_J_per_m2": -0.32, "values_are": "means over the cells", "cells_without_a_result": 0, "barrier_standard_error_eV": 0.14, "barrier_standard_error_is": "from the 0.14 eV by which such a contact's cells usually scatter", "chemical_potentials_against_the_elements_eV": {"Ge": 0.0, "Zr": -0.31, "Pb": -0.51}, "cells": [{"contact_face": "(10-10)", "contact_strains_percent": [-3.2, -6.9], "area_angstrom2": 45.6, "formula": "Ge60Pb8Zr23", "electron_barrier_eV": 0.64, "hole_barrier_eV": 0.01, "interface_energy_J_per_m2": -0.84, "k_mesh": [6, 4, 1], "largest_force_eV_per_angstrom": 0.015, "relaxation_settled": true, "thickest_mixed_layer_angstrom": 2.9, "contact_atoms": 31, "contact_atoms_over_3.6_angstrom_from_the_semiconductors": 14, "structure_from_the_learned_potential": {"lattice_angstrom": [[0.0, 5.676, 0.0], [-8.027, 0.0, 0.0], [-0.877, -0.067, 43.792]], "species": ["Zr", "Zr", "Pb", "Pb", "Zr", "Zr", "Zr", "Ge", "Ge", "Ge", "Ge", "Ge", "Zr", "Ge", "Zr", "Ge", "Ge", "Ge", "Ge", "Ge", "Ge", "Ge", "Ge", "Ge", "Ge", "Ge", "Ge", "Ge", "Ge", "Ge", "Ge", "Ge", "Ge", "Ge", "Ge", "Ge", "Ge", "Ge", "Ge", "Ge", "Ge", "Ge", "Ge", "Ge", "Ge", "Ge", "Ge", "Ge", "Ge", "Ge", "Ge", "Ge", "Ge", "Ge", "Ge", "Ge", "Ge", "Ge", "Ge", "Ge", "Ge", "Ge", "Ge", "Zr", "Ge", "Zr", "Ge", "Ge", "Ge", "Ge", "Zr", "Ge", "Zr", "Zr", "Zr", "Pb", "Pb", "Zr", "Zr", "Zr", "Zr", "Zr", "Zr", "Pb", "Pb", "Pb", "Pb", "Zr", "Zr", "Zr", "Zr"], "cartesian_positions_angstrom": [[-4.285, 3.895, -18.074], [-1.13, 0.916, -18.07], [-5.947, 1.008, -17.913], [-7.496, 3.814, -17.907], [-1.69, 3.885, -15.957], [-3.789, 0.89, -15.91], [-6.747, 5.288, -15.344], [-1.116, 1.116, -15.298], [-4.338, 3.684, -15.29], [-6.758, 2.478, -15.058], [-2.302, 5.275, -13.536], [-5.006, 0.549, -13.356], [-2.702, 2.404, -13.151], [-0.077, 3.846, -13.132], [-7.892, 0.989, -12.5], [-5.69, 2.574, -11.996], [-4.127, 4.431, -11.846], [-2.015, 1.529, -10.356], [-0.031, 5.527, -10.105], [-6.039, 1.342, -9.877], [-3.943, 5.725, -9.841], [-1.985, 2.752, -8.136], [-0.045, 4.25, -8.032], [-6.04, 2.886, -7.99], [-3.963, 4.204, -7.964], [-6.02, 1.419, -6.02], [-2.007, 1.419, -6.02], [-4.013, 0.0, -6.02], [0.0, 0.0, -6.02], [-4.013, 4.257, -4.013], [0.0, 4.257, -4.013], [-2.007, 2.838, -4.013], [-6.02, 2.838, -4.013], [-2.007, 1.419, -2.007], [-6.02, 1.419, -2.007], [0.0, 0.0, -2.007], [-4.013, 0.0, -2.007], [0.0, 4.257, 0.0], [-4.013, 4.257, 0.0], [-6.02, 2.838, 0.0], [-2.007, 2.838, 0.0], [-6.02, 1.419, 2.007], [-2.007, 1.419, 2.007], [-4.013, 0.0, 2.007], [0.0, 0.0, 2.007], [-4.013, 4.257, 4.013], [0.0, 4.257, 4.013], [-2.007, 2.838, 4.013], [-6.02, 2.838, 4.013], [-2.007, 1.419, 6.02], [-6.02, 1.419, 6.02], [0.0, 0.0, 6.02], [-4.013, 0.0, 6.02], [-5.967, 2.909, 7.99], [-3.933, 4.324, 8.031], [-2.061, 2.754, 8.042], [-0.041, 4.234, 8.061], [-5.953, 2.041, 10.274], [-0.453, 5.216, 10.329], [-3.108, 5.002, 10.368], [-2.581, 2.085, 10.49], [-5.669, 4.439, 11.049], [-0.213, 2.658, 11.114], [-4.504, 0.868, 12.427], [-2.429, 4.185, 12.965], [-7.681, 5.005, 13.047], [-5.091, 3.595, 13.408], [-7.306, 2.105, 13.429], [-1.925, 0.988, 13.561], [-5.958, 0.797, 15.254], [-3.526, 2.35, 15.298], [-1.14, 3.896, 15.338], [-3.606, 5.181, 15.383], [-6.578, 3.69, 15.852], [-0.545, 1.007, 15.976], [-4.426, 3.737, 17.9], [-2.77, 0.939, 17.911], [-5.954, 0.913, 18.025], [-1.224, 3.769, 18.053], [-0.653, 0.91, 19.9], [-6.523, 3.765, 19.91], [-3.591, 2.342, 20.454], [-3.589, 5.178, 20.436], [-6.09, 0.931, 21.083], [-1.089, 3.749, 21.094], [-5.087, 3.772, 22.679], [-2.086, 0.912, 22.679], [-7.6, 5.179, 23.296], [-7.599, 2.342, 23.335], [-2.497, 3.738, 23.897], [-4.678, 0.942, 23.883]]}, "structure_relaxed_in_r2scan": {"lattice_angstrom": [[0.0, 5.676, 0.0], [-8.027, 0.0, 0.0], [-0.927, -0.056, 43.809]], "species": ["Zr", "Zr", "Pb", "Pb", "Zr", "Zr", "Zr", "Ge", "Ge", "Ge", "Ge", "Ge", "Zr", "Ge", "Zr", "Ge", "Ge", "Ge", "Ge", "Ge", "Ge", "Ge", "Ge", "Ge", "Ge", "Ge", "Ge", "Ge", "Ge", "Ge", "Ge", "Ge", "Ge", "Ge", "Ge", "Ge", "Ge", "Ge", "Ge", "Ge", "Ge", "Ge", "Ge", "Ge", "Ge", "Ge", "Ge", "Ge", "Ge", "Ge", "Ge", "Ge", "Ge", "Ge", "Ge", "Ge", "Ge", "Ge", "Ge", "Ge", "Ge", "Ge", "Ge", "Zr", "Ge", "Zr", "Ge", "Ge", "Ge", "Ge", "Zr", "Ge", "Zr", "Zr", "Zr", "Pb", "Pb", "Zr", "Zr", "Zr", "Zr", "Zr", "Zr", "Pb", "Pb", "Pb", "Pb", "Zr", "Zr", "Zr", "Zr"], "cartesian_positions_angstrom": [[-4.24, 3.921, -18.086], [-1.133, 0.907, -18.048], [-5.906, 0.999, -17.95], [-7.467, 3.818, -17.915], [-1.656, 3.898, -15.906], [-3.784, 0.931, -15.87], [-6.734, 5.332, -15.34], [-1.11, 1.105, -15.295], [-4.316, 3.734, -15.325], [-6.696, 2.487, -15.185], [-2.319, 5.302, -13.511], [-5.055, 0.642, -13.318], [-2.721, 2.427, -13.146], [-0.049, 3.834, -13.129], [-7.913, 0.968, -12.532], [-5.743, 2.626, -11.946], [-4.17, 4.473, -11.873], [-2.026, 1.566, -10.366], [-0.041, 5.544, -10.103], [-6.046, 1.336, -9.853], [-3.93, 5.734, -9.839], [-1.981, 2.745, -8.131], [-0.047, 4.253, -8.03], [-6.036, 2.894, -7.986], [-3.959, 4.201, -7.966], [-6.02, 1.419, -6.02], [-2.007, 1.419, -6.02], [-4.013, 0.0, -6.02], [0.0, 0.0, -6.02], [-4.013, 4.257, -4.013], [0.0, 4.257, -4.013], [-2.007, 2.838, -4.013], [-6.02, 2.838, -4.013], [-2.007, 1.419, -2.007], [-6.02, 1.419, -2.007], [0.0, 0.0, -2.007], [-4.013, 0.0, -2.007], [0.0, 4.257, 0.0], [-4.013, 4.257, 0.0], [-6.02, 2.838, 0.0], [-2.007, 2.838, 0.0], [-6.02, 1.419, 2.007], [-2.007, 1.419, 2.007], [-4.013, 0.0, 2.007], [0.0, 0.0, 2.007], [-4.013, 4.257, 4.013], [0.0, 4.257, 4.013], [-2.007, 2.838, 4.013], [-6.02, 2.838, 4.013], [-2.007, 1.419, 6.02], [-6.02, 1.419, 6.02], [0.0, 0.0, 6.02], [-4.013, 0.0, 6.02], [-5.969, 2.918, 7.968], [-3.923, 4.307, 8.011], [-2.058, 2.745, 8.04], [-0.037, 4.224, 8.056], [-5.859, 2.126, 10.265], [-0.443, 5.04, 10.405], [-3.15, 5.036, 10.341], [-2.677, 2.066, 10.449], [-5.741, 4.538, 11.019], [-0.206, 1.999, 11.048], [-4.548, 0.942, 12.398], [-2.383, 4.162, 12.892], [-7.693, 5.156, 13.062], [-5.096, 3.666, 13.39], [-7.367, 2.257, 13.44], [-1.991, 0.971, 13.539], [-5.988, 0.826, 15.177], [-3.59, 2.354, 15.293], [-1.189, 3.891, 15.33], [-3.631, 5.188, 15.361], [-6.63, 3.731, 15.842], [-0.592, 1.023, 15.903], [-4.443, 3.756, 17.886], [-2.8, 0.939, 17.892], [-6.017, 0.93, 17.965], [-1.223, 3.769, 18.027], [-0.67, 0.925, 19.885], [-6.551, 3.773, 19.898], [-3.614, 2.352, 20.438], [-3.604, 5.189, 20.438], [-6.105, 0.933, 21.071], [-1.115, 3.764, 21.101], [-5.108, 3.771, 22.676], [-2.088, 0.936, 22.685], [-7.614, 5.188, 23.298], [-7.61, 2.354, 23.335], [-2.531, 3.776, 23.925], [-4.676, 0.931, 23.886]]}}], "notes_on_the_results": {"notes": ["at hole barriers under 0.02 eV the Fermi level is inside r²SCAN's own valence band, whose holes may hold the barrier up", "in its cell the two crystals have mixed, so the interface isn't abrupt: the barrier there is that of the mixed layer found, and not of the contact's own crystal and face, and the interface energy includes the heat of that reaction, as far as this thin cell and short search let it go", "the search could add or remove atoms at the chemical potentials given, as if from a reservoir, and the interface energy includes what that gained; had the two crystals been their only source, with pure elements left over, the same cells would give −0.32 J/m², or less if those elements reacted in turn"]}, "run_times": ["structure search with the learned potential PET-MAD (91 atoms): 583 s on 16 vCPUs (AMD EPYC).", "r²SCAN relaxation in our DFT code (91 atoms): 167 s on 16 vCPUs (Intel Xeon).", "r²SCAN single point in our DFT code (91 atoms): 838 s on 16 vCPUs (AMD EPYC)."]}